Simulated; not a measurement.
{"formula": "IrCu3Zn", "space_group": "P2_1/m", "property": "electric field gradients and quadrupole couplings", "method": {"name": "r²SCAN", "program": "dft", "known_error": "These runs use's own PAW data, which differ from the ground state's."}, "notes": ["The gradients are for atoms at rest. Vzz is the tensor's principal value of largest size. A coupling is the size of eQVzz/h, for the isotope's tabulated quadrupole moment Q (Stone, IAEA, INDC(NDS)-0833, 2021). A site's number counts its element's sites in the structure's order.", "Spin–orbit coupling is left out, which can move the gradients at and beside Ir. In our tests it moved some heavy elements' by next to nothing, and Bi's in Bi₂Se₃ by over half."], "caution": "Some of these results are doubtful; see the notes after them.", "values": {"sites": {"Ir": {"Vzz_1e21_V_per_m2": 1.18, "asymmetry": 0.22, "Vzz_axis": "along its bonds to Cu and Zn", "isotope": "191Ir", "quadrupole_coupling_size_MHz": 23.2, "highest_NQR_line_MHz": 11.7}, "Cu1": {"Vzz_1e21_V_per_m2": 3.43, "asymmetry": 0.34, "isotope": "63Cu", "quadrupole_coupling_size_MHz": 18.3, "highest_NQR_line_MHz": 9.3}, "Cu2": {"Vzz_1e21_V_per_m2": 1.89, "asymmetry": 0.12, "isotope": "63Cu", "quadrupole_coupling_size_MHz": 10.1, "highest_NQR_line_MHz": 5.04}, "Cu3": {"Vzz_1e21_V_per_m2": 0.33, "asymmetry": 0.39, "isotope": "63Cu", "quadrupole_coupling_size_MHz": 1.73, "highest_NQR_line_MHz": 0.888}, "Zn": {"Vzz_1e21_V_per_m2": -6.16, "asymmetry": 0.26, "isotope": "67Zn", "quadrupole_coupling_size_MHz": 18.2, "highest_NQR_line_MHz": 5.38}}}, "structure": {"cell": {"a": 4.47, "b": 4.275, "c": 6.875, "beta": 107.47}, "sites": [["Ir", "2e", 0.2377, 0.25, 0.2914], ["Cu", "2e", 0.026, 0.25, 0.8944], ["Cu", "2e", 0.4246, 0.25, 0.6903], ["Cu", "2e", 0.8404, 0.25, 0.507], ["Zn", "2e", 0.6471, 0.25, 0.1031]], "relaxed_in": "r²SCAN", "starting_structure": "a calculated one from the Alexandria database"}, "ground_state": {"method": "r²SCAN", "program": "dft", "energy_above_hull_meV_per_atom": 105, "magnetic_order": "none"}, "notes_on_the_results": {"notes": ["By Löwdin's projections in the DFT code, Ir's d orbitals hold 8.49 electrons, and dxy + dx²−y² − (dxz + dyz)/2 − dz² is −0.02, with z along the axis of Vzz. These counts move charge from anions to cations, so they compare only between sites with like neighbours, and to about 0.03 electron. A positive imbalance makes Vzz more positive, but uneven p orbitals, which aren't counted, often outweigh it.", "The gradient at Ir is less sure than the known error says.", "At Cu1, Cu2, Cu3 and Zn, a coarser mesh of k-points may change the gradient by up to a quarter, or by 0.04 × 10²¹ V/m² where it is small."]}, "run_times": {"this_property": ["r²SCAN single point with electric field gradients (10 atoms, 3,042 k-points): 44 s on 16 vCPUs (Intel Xeon).", "r²SCAN single point with electric field gradients on a coarser k-mesh as a check (10 atoms, 1,500 k-points): 2.4 min on 4 vCPUs (Intel Xeon).", "r²SCAN single point (10 atoms, 704 k-points): 15 s on 16 vCPUs (AMD EPYC).", "Together these used 25 vCPU-minutes."]}}